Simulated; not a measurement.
{"formula": "Ba2BiAlO6", "space_group": "Fm-3m", "property": "band gap", "method": {"name": "HSE06, without phonons or spin–orbit coupling, but for the values that name the coupling", "program": "dft", "known_error": "In our tests on 150 semiconductors to which it gave 1 to 4 eV, HSE06 missed the measured gap by 0.3 eV on average, and was up to about 1 eV too narrow in ionic ones."}, "notes": ["The change that spin–orbit coupling makes to the gap is from HSE06 made self-consistent with it."], "values": {"band_gap_eV": 1.19, "gap_type": "direct", "valence_top_at": "Γ", "conduction_bottom_at": "Γ", "least_direct_gap_eV": 1.19, "band_gap_with_spin_orbit_eV": 1.23, "least_direct_gap_with_spin_orbit_eV": 1.23}, "structure": {"cell": {"a": 8.128}, "sites": [["Ba", "8c", 0.25, 0.25, 0.25], ["Bi", "4a", 0, 0, 0], ["Al", "4b", 0.5, 0.5, 0.5], ["O", "24e", 0.2597, 0, 0]], "relaxed_in": "r²SCAN", "starting_structure": "a calculated one from the Alexandria database"}, "ground_state": {"method": "r²SCAN", "program": "dft", "energy_above_hull_meV_per_atom": 27, "band_gap_eV": 0.27, "band_gap_with_spin_orbit_eV": 0.31, "magnetic_order": "none"}, "notes_on_the_results": {"notes": ["The coupling changes the ground state's gap, and its direct gaps on average, by so little that the bands are taken not to be inverted by it."]}, "run_times": {"this_property": ["HSE06 single point with band energies (10 atoms, 5×5×5 k-mesh, bands at 3 k-points): 28 s on 16 vCPUs (AMD EPYC).", "HSE06+SOC single point (10 atoms, 5×5×5 k-mesh): 81 s on 16 vCPUs (AMD EPYC).", "Together these used 29 vCPU-minutes."]}}